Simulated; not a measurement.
{"series": "Oxygen vacancies in amorphous In–Ga–Zn oxides with In:Zn = 3:1", "what_changes": "Ga's share of the cations, and the rate of cooling where the members' names differ in it", "about": "These values are gathered from the members' own records, and the series may have further members that aren't given here. A pair of members is compared in the methods that have both. The methods disagree on it if two put it in opposite orders, each by more than any stated margin, and it's otherwise too close to tell if one is within that margin. Signs are counted likewise. A percentage is null where the mean size is within the margin. Agreement between methods doesn't show that they're right.", "quantities": [{"quantity": "the share of sites that aren't at charge +2 with the Fermi level at the conduction edge, before any hop, in %", "methods_and_checks": ["Plane-wave PAW DFT, in periodic amorphous cells of about 72 metal atoms that a learned potential quenched and r²SCAN relaxed. r²SCAN found the structures, and the hybrids are single points there. DD-PBE0 has 1/ε∞ of exact exchange, and HISS is a double range-separated hybrid. \"HSE06, relaxed\" is no single point, but has each structure converged again in HSE06. At each charge DFT relaxed starting structures about the site, and for a full shell that stayed there a learned potential proposed more. The lowest form at the site was taken, which needn't be the lowest in the cell. Where hops were searched, it then settled, step by step, into any lower minimum that it reaches with its electrons kept, either over less than 0.2 eV or, if that minimum is no hop away, by a way no higher than its lowest hop. Values are for the settled form unless they say otherwise. A vacancy lies at that O site of the perfect film which is left over when all O are matched to those by the least movement, so it can move while trapped electrons stay on some of the same metals. An ionised one often settles at another site, and its main level then includes that move. Annealing, which wasn't done, would let an ionised one find lower sites and the glass close up further about it, and so raise its levels. A formation energy has the Fermi level at the conduction edge, counts O from ½O₂ and H from ½H₂ at rest, and has Kumagai and Oba's correction for a charge's images. A level (q/q′) is the Fermi level at which those charges tie. Levels are counted from the same method's conduction edge in the perfect cell, with its atoms at rest, so a negative one is in the gap and a positive one in the band. A site that traps nothing in r²SCAN counts as a donor in the hybrids too, in which no search was made. From each method's conduction edge, 29 levels lay on average 0.57 eV higher in r²SCAN than in the RPA with G₀W₀'s edge, and 0.40 higher in HSE06 (19 and 14% of G₀W₀'s gap). DD-PBE0's and HISS's differed from the RPA's by 2 and 5% of it (root mean squares), though their gaps are 17% wider. In a larger sample r²SCAN's offset from the RPA was about 60% greater in Ga₂O₃ than in In-rich films, and HSE06's 35% (from seven and eight levels), so both probably understate a fall in levels with Ga. Shallow forms may ionise in a larger cell, and are commonest in films with little Ga. We found no measured thermodynamic level or formation energy of this defect in an amorphous film, so those and their trends with composition are unchecked. In crystalline ZnO, each method makes the vacancy deep, with no stable +1 charge, as is observed. Its filled level's depth there was 32% (1.0 eV) less than its absorption peak's energy in HSE06, which misses our bar of 0.8 eV, and 9 to 11% less in DD-PBE0 and HISS. With no bar set, 53 neutral vacancies' filled levels in amorphous InGaZnO₄ were compared with the mean optical depths of states in two sorts of transistor, which were put down to vacancies only by comparison with DFT. On average HSE06's were 17 and 31% too shallow, DD-PBE0's 36 and 13% too deep, and HISS's within 15%. HSE06's gap of amorphous InGaZnO₄ is 21% under measured ones, and DD-PBE0's and HISS's are 8 to 9% over."], "members": [{"member": "In:Ga:Zn = 3:1:1, cooled at 10 K/ps", "note": "Of 32 sites.", "r²SCAN": 3.0, "HSE06": 16.0, "DD-PBE0": 56.0, "HISS": 53.0}, {"member": "In:Ga:Zn = 3:2:1, cooled at 10 K/ps", "note": "Of 32 sites.", "r²SCAN": 3.0, "HSE06": 9.0, "DD-PBE0": 59.0, "HISS": 50.0}], "agreement": {"margin": 12.0, "all methods": {"on_each_member's_sign": {"agree": 0, "disagree": 0, "too_close_to_tell": 2}, "on_each_pair's_order": {"agree": 0, "disagree": 0, "too_close_to_tell": 1}}, "HSE06 against r²SCAN": {"on_each_member's_sign": {"agree": 0, "disagree": 0, "too_close_to_tell": 2}, "on_each_pair's_order": {"agree": 0, "disagree": 0, "too_close_to_tell": 1}, "mean_difference": 9.5, "mean_absolute_difference_as_percent_of_the_mean_size": null, "mean_absolute_difference_in_changes_between_members_as_percent_of_their_mean_size": null}, "DD-PBE0 against r²SCAN": {"on_each_member's_sign": {"agree": 0, "disagree": 0, "too_close_to_tell": 2}, "on_each_pair's_order": {"agree": 0, "disagree": 0, "too_close_to_tell": 1}, "mean_difference": 54.5, "mean_absolute_difference_as_percent_of_the_mean_size": null, "mean_absolute_difference_in_changes_between_members_as_percent_of_their_mean_size": null}, "HISS against r²SCAN": {"on_each_member's_sign": {"agree": 0, "disagree": 0, "too_close_to_tell": 2}, "on_each_pair's_order": {"agree": 0, "disagree": 0, "too_close_to_tell": 1}, "mean_difference": 48.5, "mean_absolute_difference_as_percent_of_the_mean_size": null, "mean_absolute_difference_in_changes_between_members_as_percent_of_their_mean_size": null}}}, {"quantity": "the mean over sites of the level (+2/0) from the conduction edge, in eV", "methods_and_checks": ["Plane-wave PAW DFT, in periodic amorphous cells of about 72 metal atoms that a learned potential quenched and r²SCAN relaxed. r²SCAN found the structures, and the hybrids are single points there. DD-PBE0 has 1/ε∞ of exact exchange, and HISS is a double range-separated hybrid. \"HSE06, relaxed\" is no single point, but has each structure converged again in HSE06. At each charge DFT relaxed starting structures about the site, and for a full shell that stayed there a learned potential proposed more. The lowest form at the site was taken, which needn't be the lowest in the cell. Where hops were searched, it then settled, step by step, into any lower minimum that it reaches with its electrons kept, either over less than 0.2 eV or, if that minimum is no hop away, by a way no higher than its lowest hop. Values are for the settled form unless they say otherwise. A vacancy lies at that O site of the perfect film which is left over when all O are matched to those by the least movement, so it can move while trapped electrons stay on some of the same metals. An ionised one often settles at another site, and its main level then includes that move. Annealing, which wasn't done, would let an ionised one find lower sites and the glass close up further about it, and so raise its levels. A formation energy has the Fermi level at the conduction edge, counts O from ½O₂ and H from ½H₂ at rest, and has Kumagai and Oba's correction for a charge's images. A level (q/q′) is the Fermi level at which those charges tie. Levels are counted from the same method's conduction edge in the perfect cell, with its atoms at rest, so a negative one is in the gap and a positive one in the band. A site that has no such form, as one that traps nothing, has no value. Two sites of a cell that give the same values, as where they lead to one form, count once. The methods share their sites, so they can agree on a difference that is only the sites' scatter, and the margin is only about one standard error of a difference. From each method's conduction edge, 29 levels lay on average 0.57 eV higher in r²SCAN than in the RPA with G₀W₀'s edge, and 0.40 higher in HSE06 (19 and 14% of G₀W₀'s gap). DD-PBE0's and HISS's differed from the RPA's by 2 and 5% of it (root mean squares), though their gaps are 17% wider. In a larger sample r²SCAN's offset from the RPA was about 60% greater in Ga₂O₃ than in In-rich films, and HSE06's 35% (from seven and eight levels), so both probably understate a fall in levels with Ga. Shallow forms may ionise in a larger cell, and are commonest in films with little Ga. We found no measured thermodynamic level or formation energy of this defect in an amorphous film, so those and their trends with composition are unchecked. In crystalline ZnO, each method makes the vacancy deep, with no stable +1 charge, as is observed. Its filled level's depth there was 32% (1.0 eV) less than its absorption peak's energy in HSE06, which misses our bar of 0.8 eV, and 9 to 11% less in DD-PBE0 and HISS. With no bar set, 53 neutral vacancies' filled levels in amorphous InGaZnO₄ were compared with the mean optical depths of states in two sorts of transistor, which were put down to vacancies only by comparison with DFT. On average HSE06's were 17 and 31% too shallow, DD-PBE0's 36 and 13% too deep, and HISS's within 15%. HSE06's gap of amorphous InGaZnO₄ is 21% under measured ones, and DD-PBE0's and HISS's are 8 to 9% over."], "members": [{"member": "In:Ga:Zn = 3:1:1, cooled at 10 K/ps", "note": "Over 28 of 32 sites, with a standard error of about 0.07. It leaves out the 2 at which r²SCAN traps nothing, which probably lowers it. At 1 of the film's sites the form at charge 0 lies over 1 eV above another trap that its search found, and such sites raise the mean. At 8 of those 28 sites it rests on a form that is shallow in r²SCAN, with a filled level over the conduction edge or within 0.3 eV of it, and half or more of such forms ionised in a larger cell.", "r²SCAN": 0.48, "HSE06": 0.3, "DD-PBE0": -0.03, "HISS": 0.01, "HSE06, relaxed": 0.27}, {"member": "In:Ga:Zn = 3:2:1, cooled at 10 K/ps", "note": "Over 29 of 32 sites, with a standard error of about 0.06. At 1 of the film's sites the form at charge 0 lies over 1 eV above another trap that its search found, and such sites raise the mean. At 5 of those 29 sites it rests on a form that is shallow in r²SCAN, with a filled level over the conduction edge or within 0.3 eV of it, and half or more of such forms ionised in a larger cell.", "r²SCAN": 0.47, "HSE06": 0.3, "DD-PBE0": -0.06, "HISS": 0.0, "HSE06, relaxed": 0.25}], "agreement": {"margin": 0.09, "all methods": {"on_each_member's_sign": {"agree": 0, "disagree": 0, "too_close_to_tell": 2}, "on_each_pair's_order": {"agree": 0, "disagree": 0, "too_close_to_tell": 1}}, "HSE06 against r²SCAN": {"on_each_member's_sign": {"agree": 2, "disagree": 0}, "on_each_pair's_order": {"agree": 0, "disagree": 0, "too_close_to_tell": 1}, "mean_difference": -0.175, "mean_absolute_difference_as_percent_of_the_mean_size": 36.8, "mean_absolute_difference_in_changes_between_members_as_percent_of_their_mean_size": null}, "DD-PBE0 against r²SCAN": {"on_each_member's_sign": {"agree": 0, "disagree": 0, "too_close_to_tell": 2}, "on_each_pair's_order": {"agree": 0, "disagree": 0, "too_close_to_tell": 1}, "mean_difference": -0.52, "mean_absolute_difference_as_percent_of_the_mean_size": 109.5, "mean_absolute_difference_in_changes_between_members_as_percent_of_their_mean_size": null}, "HISS against r²SCAN": {"on_each_member's_sign": {"agree": 0, "disagree": 0, "too_close_to_tell": 2}, "on_each_pair's_order": {"agree": 0, "disagree": 0, "too_close_to_tell": 1}, "mean_difference": -0.47, "mean_absolute_difference_as_percent_of_the_mean_size": 98.9, "mean_absolute_difference_in_changes_between_members_as_percent_of_their_mean_size": null}, "HSE06, relaxed against r²SCAN": {"on_each_member's_sign": {"agree": 2, "disagree": 0}, "on_each_pair's_order": {"agree": 0, "disagree": 0, "too_close_to_tell": 1}, "mean_difference": -0.215, "mean_absolute_difference_as_percent_of_the_mean_size": 45.3, "mean_absolute_difference_in_changes_between_members_as_percent_of_their_mean_size": null}}}, {"quantity": "the mean over sites of the level (+2/0) from the conduction edge once each charge has made the most downhill of its lowest few hops, if any, in eV", "methods_and_checks": ["Plane-wave PAW DFT, in periodic amorphous cells of about 72 metal atoms that a learned potential quenched and r²SCAN relaxed. r²SCAN found the structures, and the hybrids are single points there. DD-PBE0 has 1/ε∞ of exact exchange, and HISS is a double range-separated hybrid. \"HSE06, relaxed\" is no single point, but has each structure converged again in HSE06. At each charge DFT relaxed starting structures about the site, and for a full shell that stayed there a learned potential proposed more. The lowest form at the site was taken, which needn't be the lowest in the cell. Where hops were searched, it then settled, step by step, into any lower minimum that it reaches with its electrons kept, either over less than 0.2 eV or, if that minimum is no hop away, by a way no higher than its lowest hop. Values are for the settled form unless they say otherwise. A vacancy lies at that O site of the perfect film which is left over when all O are matched to those by the least movement, so it can move while trapped electrons stay on some of the same metals. An ionised one often settles at another site, and its main level then includes that move. Annealing, which wasn't done, would let an ionised one find lower sites and the glass close up further about it, and so raise its levels. A formation energy has the Fermi level at the conduction edge, counts O from ½O₂ and H from ½H₂ at rest, and has Kumagai and Oba's correction for a charge's images. A level (q/q′) is the Fermi level at which those charges tie. Levels are counted from the same method's conduction edge in the perfect cell, with its atoms at rest, so a negative one is in the gap and a positive one in the band. A site that has no such form, as one that traps nothing, has no value. Two sites of a cell that give the same values, as where they lead to one form, count once. The methods share their sites, so they can agree on a difference that is only the sites' scatter, and the margin is only about one standard error of a difference. From each method's conduction edge, 29 levels lay on average 0.57 eV higher in r²SCAN than in the RPA with G₀W₀'s edge, and 0.40 higher in HSE06 (19 and 14% of G₀W₀'s gap). DD-PBE0's and HISS's differed from the RPA's by 2 and 5% of it (root mean squares), though their gaps are 17% wider. In a larger sample r²SCAN's offset from the RPA was about 60% greater in Ga₂O₃ than in In-rich films, and HSE06's 35% (from seven and eight levels), so both probably understate a fall in levels with Ga. Shallow forms may ionise in a larger cell, and are commonest in films with little Ga. We found no measured thermodynamic level or formation energy of this defect in an amorphous film, so those and their trends with composition are unchecked. In crystalline ZnO, each method makes the vacancy deep, with no stable +1 charge, as is observed. Its filled level's depth there was 32% (1.0 eV) less than its absorption peak's energy in HSE06, which misses our bar of 0.8 eV, and 9 to 11% less in DD-PBE0 and HISS. With no bar set, 53 neutral vacancies' filled levels in amorphous InGaZnO₄ were compared with the mean optical depths of states in two sorts of transistor, which were put down to vacancies only by comparison with DFT. On average HSE06's were 17 and 31% too shallow, DD-PBE0's 36 and 13% too deep, and HISS's within 15%. HSE06's gap of amorphous InGaZnO₄ is 21% under measured ones, and DD-PBE0's and HISS's are 8 to 9% over."], "members": [{"member": "In:Ga:Zn = 3:1:1, cooled at 10 K/ps", "note": "Over 28 of 32 sites, with a standard error of about 0.06. It leaves out the 2 at which r²SCAN traps nothing, which probably lowers it. At 1 of the film's sites the form at charge 0 lies over 1 eV above another trap that its search found, and such sites raise the mean. At 8 of those 28 sites it rests on a form that is shallow in r²SCAN, with a filled level over the conduction edge or within 0.3 eV of it, and half or more of such forms ionised in a larger cell.", "r²SCAN": 0.67, "HSE06": 0.49, "DD-PBE0": 0.15, "HISS": 0.18, "HSE06, relaxed": 0.45}, {"member": "In:Ga:Zn = 3:2:1, cooled at 10 K/ps", "note": "Over 28 of 32 sites, with a standard error of about 0.05. At 1 of the film's sites the form at charge 0 lies over 1 eV above another trap that its search found, and such sites raise the mean. At 5 of those 28 sites it rests on a form that is shallow in r²SCAN, with a filled level over the conduction edge or within 0.3 eV of it, and half or more of such forms ionised in a larger cell.", "r²SCAN": 0.67, "HSE06": 0.5, "DD-PBE0": 0.14, "HISS": 0.21, "HSE06, relaxed": 0.46}], "agreement": {"margin": 0.09, "all methods": {"on_each_member's_sign": {"agree": 2, "disagree": 0}, "on_each_pair's_order": {"agree": 0, "disagree": 0, "too_close_to_tell": 1}}, "HSE06 against r²SCAN": {"on_each_member's_sign": {"agree": 2, "disagree": 0}, "on_each_pair's_order": {"agree": 0, "disagree": 0, "too_close_to_tell": 1}, "mean_difference": -0.175, "mean_absolute_difference_as_percent_of_the_mean_size": 26.1, "mean_absolute_difference_in_changes_between_members_as_percent_of_their_mean_size": null}, "DD-PBE0 against r²SCAN": {"on_each_member's_sign": {"agree": 2, "disagree": 0}, "on_each_pair's_order": {"agree": 0, "disagree": 0, "too_close_to_tell": 1}, "mean_difference": -0.525, "mean_absolute_difference_as_percent_of_the_mean_size": 78.4, "mean_absolute_difference_in_changes_between_members_as_percent_of_their_mean_size": null}, "HISS against r²SCAN": {"on_each_member's_sign": {"agree": 2, "disagree": 0}, "on_each_pair's_order": {"agree": 0, "disagree": 0, "too_close_to_tell": 1}, "mean_difference": -0.475, "mean_absolute_difference_as_percent_of_the_mean_size": 70.9, "mean_absolute_difference_in_changes_between_members_as_percent_of_their_mean_size": null}, "HSE06, relaxed against r²SCAN": {"on_each_member's_sign": {"agree": 2, "disagree": 0}, "on_each_pair's_order": {"agree": 0, "disagree": 0, "too_close_to_tell": 1}, "mean_difference": -0.215, "mean_absolute_difference_as_percent_of_the_mean_size": 32.1, "mean_absolute_difference_in_changes_between_members_as_percent_of_their_mean_size": null}}}, {"quantity": "the mean over sites of the level (+2/0) from the conduction edge with both charges at the chosen site, before any settling elsewhere, in eV", "methods_and_checks": ["Plane-wave PAW DFT, in periodic amorphous cells of about 72 metal atoms that a learned potential quenched and r²SCAN relaxed. r²SCAN found the structures, and the hybrids are single points there. DD-PBE0 has 1/ε∞ of exact exchange, and HISS is a double range-separated hybrid. \"HSE06, relaxed\" is no single point, but has each structure converged again in HSE06. At each charge DFT relaxed starting structures about the site, and for a full shell that stayed there a learned potential proposed more. The lowest form at the site was taken, which needn't be the lowest in the cell. Where hops were searched, it then settled, step by step, into any lower minimum that it reaches with its electrons kept, either over less than 0.2 eV or, if that minimum is no hop away, by a way no higher than its lowest hop. Values are for the settled form unless they say otherwise. A vacancy lies at that O site of the perfect film which is left over when all O are matched to those by the least movement, so it can move while trapped electrons stay on some of the same metals. An ionised one often settles at another site, and its main level then includes that move. Annealing, which wasn't done, would let an ionised one find lower sites and the glass close up further about it, and so raise its levels. A formation energy has the Fermi level at the conduction edge, counts O from ½O₂ and H from ½H₂ at rest, and has Kumagai and Oba's correction for a charge's images. A level (q/q′) is the Fermi level at which those charges tie. Levels are counted from the same method's conduction edge in the perfect cell, with its atoms at rest, so a negative one is in the gap and a positive one in the band. A site that has no such form, as one that traps nothing, has no value. Two sites of a cell that give the same values, as where they lead to one form, count once. The methods share their sites, so they can agree on a difference that is only the sites' scatter, and the margin is only about one standard error of a difference. From each method's conduction edge, 29 levels lay on average 0.57 eV higher in r²SCAN than in the RPA with G₀W₀'s edge, and 0.40 higher in HSE06 (19 and 14% of G₀W₀'s gap). DD-PBE0's and HISS's differed from the RPA's by 2 and 5% of it (root mean squares), though their gaps are 17% wider. In a larger sample r²SCAN's offset from the RPA was about 60% greater in Ga₂O₃ than in In-rich films, and HSE06's 35% (from seven and eight levels), so both probably understate a fall in levels with Ga. Shallow forms may ionise in a larger cell, and are commonest in films with little Ga. We found no measured thermodynamic level or formation energy of this defect in an amorphous film, so those and their trends with composition are unchecked. In crystalline ZnO, each method makes the vacancy deep, with no stable +1 charge, as is observed. Its filled level's depth there was 32% (1.0 eV) less than its absorption peak's energy in HSE06, which misses our bar of 0.8 eV, and 9 to 11% less in DD-PBE0 and HISS. With no bar set, 53 neutral vacancies' filled levels in amorphous InGaZnO₄ were compared with the mean optical depths of states in two sorts of transistor, which were put down to vacancies only by comparison with DFT. On average HSE06's were 17 and 31% too shallow, DD-PBE0's 36 and 13% too deep, and HISS's within 15%. HSE06's gap of amorphous InGaZnO₄ is 21% under measured ones, and DD-PBE0's and HISS's are 8 to 9% over."], "members": [{"member": "In:Ga:Zn = 3:1:1, cooled at 10 K/ps", "note": "Over 24 of 32 sites, with a standard error of about 0.07. It leaves out the 2 at which r²SCAN traps nothing, which probably lowers it. At 1 of the film's sites the form at charge 0 lies over 1 eV above another trap that its search found, and such sites raise the mean. At 6 of those 24 sites it rests on a form that is shallow in r²SCAN, with a filled level over the conduction edge or within 0.3 eV of it, and half or more of such forms ionised in a larger cell.", "r²SCAN": 0.37, "HSE06": 0.2, "DD-PBE0": -0.13, "HISS": -0.1, "HSE06, relaxed": 0.16}, {"member": "In:Ga:Zn = 3:2:1, cooled at 10 K/ps", "note": "Over 28 of 32 sites, with a standard error of about 0.05. At 1 of the film's sites the form at charge 0 lies over 1 eV above another trap that its search found, and such sites raise the mean. At 5 of those 28 sites it rests on a form that is shallow in r²SCAN, with a filled level over the conduction edge or within 0.3 eV of it, and half or more of such forms ionised in a larger cell.", "r²SCAN": 0.31, "HSE06": 0.12, "DD-PBE0": -0.24, "HISS": -0.19, "HSE06, relaxed": 0.08}], "agreement": {"margin": 0.09, "all methods": {"on_each_member's_sign": {"agree": 0, "disagree": 2}, "on_each_pair's_order": {"agree": 0, "disagree": 0, "too_close_to_tell": 1}}, "HSE06 against r²SCAN": {"on_each_member's_sign": {"agree": 2, "disagree": 0}, "on_each_pair's_order": {"agree": 0, "disagree": 0, "too_close_to_tell": 1}, "mean_difference": -0.18, "mean_absolute_difference_as_percent_of_the_mean_size": 52.9, "mean_absolute_difference_in_changes_between_members_as_percent_of_their_mean_size": null}, "DD-PBE0 against r²SCAN": {"on_each_member's_sign": {"agree": 0, "disagree": 2}, "on_each_pair's_order": {"agree": 0, "disagree": 0, "too_close_to_tell": 1}, "mean_difference": -0.525, "mean_absolute_difference_as_percent_of_the_mean_size": 154.4, "mean_absolute_difference_in_changes_between_members_as_percent_of_their_mean_size": null}, "HISS against r²SCAN": {"on_each_member's_sign": {"agree": 0, "disagree": 2}, "on_each_pair's_order": {"agree": 0, "disagree": 0, "too_close_to_tell": 1}, "mean_difference": -0.485, "mean_absolute_difference_as_percent_of_the_mean_size": 142.6, "mean_absolute_difference_in_changes_between_members_as_percent_of_their_mean_size": null}, "HSE06, relaxed against r²SCAN": {"on_each_member's_sign": {"agree": 1, "disagree": 0, "too_close_to_tell": 1}, "on_each_pair's_order": {"agree": 0, "disagree": 0, "too_close_to_tell": 1}, "mean_difference": -0.22, "mean_absolute_difference_as_percent_of_the_mean_size": 64.7, "mean_absolute_difference_in_changes_between_members_as_percent_of_their_mean_size": null}}}, {"quantity": "the mean over sites of the formation energy at charge +2, in eV", "methods_and_checks": ["Plane-wave PAW DFT, in periodic amorphous cells of about 72 metal atoms that a learned potential quenched and r²SCAN relaxed. r²SCAN found the structures, and the hybrids are single points there. DD-PBE0 has 1/ε∞ of exact exchange, and HISS is a double range-separated hybrid. \"HSE06, relaxed\" is no single point, but has each structure converged again in HSE06. At each charge DFT relaxed starting structures about the site, and for a full shell that stayed there a learned potential proposed more. The lowest form at the site was taken, which needn't be the lowest in the cell. Where hops were searched, it then settled, step by step, into any lower minimum that it reaches with its electrons kept, either over less than 0.2 eV or, if that minimum is no hop away, by a way no higher than its lowest hop. Values are for the settled form unless they say otherwise. A vacancy lies at that O site of the perfect film which is left over when all O are matched to those by the least movement, so it can move while trapped electrons stay on some of the same metals. An ionised one often settles at another site, and its main level then includes that move. Annealing, which wasn't done, would let an ionised one find lower sites and the glass close up further about it, and so raise its levels. A formation energy has the Fermi level at the conduction edge, counts O from ½O₂ and H from ½H₂ at rest, and has Kumagai and Oba's correction for a charge's images. A level (q/q′) is the Fermi level at which those charges tie. Levels are counted from the same method's conduction edge in the perfect cell, with its atoms at rest, so a negative one is in the gap and a positive one in the band. A site that has no such form, as one that traps nothing, has no value. Two sites of a cell that give the same values, as where they lead to one form, count once. The methods share their sites, so they can agree on a difference that is only the sites' scatter, and the margin is only about one standard error of a difference. From each method's conduction edge, 29 levels lay on average 0.57 eV higher in r²SCAN than in the RPA with G₀W₀'s edge, and 0.40 higher in HSE06 (19 and 14% of G₀W₀'s gap). DD-PBE0's and HISS's differed from the RPA's by 2 and 5% of it (root mean squares), though their gaps are 17% wider. In a larger sample r²SCAN's offset from the RPA was about 60% greater in Ga₂O₃ than in In-rich films, and HSE06's 35% (from seven and eight levels), so both probably understate a fall in levels with Ga. Shallow forms may ionise in a larger cell, and are commonest in films with little Ga. We found no measured thermodynamic level or formation energy of this defect in an amorphous film, so those and their trends with composition are unchecked. In crystalline ZnO, each method makes the vacancy deep, with no stable +1 charge, as is observed. Its filled level's depth there was 32% (1.0 eV) less than its absorption peak's energy in HSE06, which misses our bar of 0.8 eV, and 9 to 11% less in DD-PBE0 and HISS. With no bar set, 53 neutral vacancies' filled levels in amorphous InGaZnO₄ were compared with the mean optical depths of states in two sorts of transistor, which were put down to vacancies only by comparison with DFT. On average HSE06's were 17 and 31% too shallow, DD-PBE0's 36 and 13% too deep, and HISS's within 15%. HSE06's gap of amorphous InGaZnO₄ is 21% under measured ones, and DD-PBE0's and HISS's are 8 to 9% over."], "members": [{"member": "In:Ga:Zn = 3:1:1, cooled at 10 K/ps", "note": "Over 31 of 32 sites, with a standard error of about 0.13.", "r²SCAN": 2.48, "HSE06": 2.6, "DD-PBE0": 3.3, "HISS": 3.63, "HSE06, relaxed": 2.66}, {"member": "In:Ga:Zn = 3:2:1, cooled at 10 K/ps", "note": "Over 32 of 32 sites, with a standard error of about 0.10.", "r²SCAN": 2.76, "HSE06": 2.92, "DD-PBE0": 3.69, "HISS": 3.99, "HSE06, relaxed": 3.0}], "agreement": {"margin": 0.18, "all methods": {"on_each_member's_sign": {"agree": 2, "disagree": 0}, "on_each_pair's_order": {"agree": 1, "disagree": 0}}, "HSE06 against r²SCAN": {"on_each_member's_sign": {"agree": 2, "disagree": 0}, "on_each_pair's_order": {"agree": 1, "disagree": 0}, "mean_difference": 0.14, "mean_absolute_difference_as_percent_of_the_mean_size": 5.3, "mean_absolute_difference_in_changes_between_members_as_percent_of_their_mean_size": 14.3}, "DD-PBE0 against r²SCAN": {"on_each_member's_sign": {"agree": 2, "disagree": 0}, "on_each_pair's_order": {"agree": 1, "disagree": 0}, "mean_difference": 0.875, "mean_absolute_difference_as_percent_of_the_mean_size": 33.4, "mean_absolute_difference_in_changes_between_members_as_percent_of_their_mean_size": 39.3}, "HISS against r²SCAN": {"on_each_member's_sign": {"agree": 2, "disagree": 0}, "on_each_pair's_order": {"agree": 1, "disagree": 0}, "mean_difference": 1.19, "mean_absolute_difference_as_percent_of_the_mean_size": 45.4, "mean_absolute_difference_in_changes_between_members_as_percent_of_their_mean_size": 28.6}, "HSE06, relaxed against r²SCAN": {"on_each_member's_sign": {"agree": 2, "disagree": 0}, "on_each_pair's_order": {"agree": 1, "disagree": 0}, "mean_difference": 0.21, "mean_absolute_difference_as_percent_of_the_mean_size": 8.0, "mean_absolute_difference_in_changes_between_members_as_percent_of_their_mean_size": 21.4}}}, {"quantity": "the mean over sites of the formation energy at charge 0, in eV", "methods_and_checks": ["Plane-wave PAW DFT, in periodic amorphous cells of about 72 metal atoms that a learned potential quenched and r²SCAN relaxed. r²SCAN found the structures, and the hybrids are single points there. DD-PBE0 has 1/ε∞ of exact exchange, and HISS is a double range-separated hybrid. \"HSE06, relaxed\" is no single point, but has each structure converged again in HSE06. At each charge DFT relaxed starting structures about the site, and for a full shell that stayed there a learned potential proposed more. The lowest form at the site was taken, which needn't be the lowest in the cell. Where hops were searched, it then settled, step by step, into any lower minimum that it reaches with its electrons kept, either over less than 0.2 eV or, if that minimum is no hop away, by a way no higher than its lowest hop. Values are for the settled form unless they say otherwise. A vacancy lies at that O site of the perfect film which is left over when all O are matched to those by the least movement, so it can move while trapped electrons stay on some of the same metals. An ionised one often settles at another site, and its main level then includes that move. Annealing, which wasn't done, would let an ionised one find lower sites and the glass close up further about it, and so raise its levels. A formation energy has the Fermi level at the conduction edge, counts O from ½O₂ and H from ½H₂ at rest, and has Kumagai and Oba's correction for a charge's images. A level (q/q′) is the Fermi level at which those charges tie. Levels are counted from the same method's conduction edge in the perfect cell, with its atoms at rest, so a negative one is in the gap and a positive one in the band. A site that has no such form, as one that traps nothing, has no value. Two sites of a cell that give the same values, as where they lead to one form, count once. The methods share their sites, so they can agree on a difference that is only the sites' scatter, and the margin is only about one standard error of a difference. From each method's conduction edge, 29 levels lay on average 0.57 eV higher in r²SCAN than in the RPA with G₀W₀'s edge, and 0.40 higher in HSE06 (19 and 14% of G₀W₀'s gap). DD-PBE0's and HISS's differed from the RPA's by 2 and 5% of it (root mean squares), though their gaps are 17% wider. In a larger sample r²SCAN's offset from the RPA was about 60% greater in Ga₂O₃ than in In-rich films, and HSE06's 35% (from seven and eight levels), so both probably understate a fall in levels with Ga. Shallow forms may ionise in a larger cell, and are commonest in films with little Ga. We found no measured thermodynamic level or formation energy of this defect in an amorphous film, so those and their trends with composition are unchecked. In crystalline ZnO, each method makes the vacancy deep, with no stable +1 charge, as is observed. Its filled level's depth there was 32% (1.0 eV) less than its absorption peak's energy in HSE06, which misses our bar of 0.8 eV, and 9 to 11% less in DD-PBE0 and HISS. With no bar set, 53 neutral vacancies' filled levels in amorphous InGaZnO₄ were compared with the mean optical depths of states in two sorts of transistor, which were put down to vacancies only by comparison with DFT. On average HSE06's were 17 and 31% too shallow, DD-PBE0's 36 and 13% too deep, and HISS's within 15%. HSE06's gap of amorphous InGaZnO₄ is 21% under measured ones, and DD-PBE0's and HISS's are 8 to 9% over."], "members": [{"member": "In:Ga:Zn = 3:1:1, cooled at 10 K/ps", "note": "Over 29 of 32 sites, with a standard error of about 0.08. At 1 of the film's sites the form at charge 0 lies over 1 eV above another trap that its search found, and such sites raise the mean. At 9 of those 29 sites it rests on a form that is shallow in r²SCAN, with a filled level over the conduction edge or within 0.3 eV of it, and half or more of such forms ionised in a larger cell.", "r²SCAN": 3.52, "HSE06": 3.3, "DD-PBE0": 3.34, "HISS": 3.75, "HSE06, relaxed": 3.28}, {"member": "In:Ga:Zn = 3:2:1, cooled at 10 K/ps", "note": "Over 29 of 32 sites, with a standard error of about 0.07. At 1 of the film's sites the form at charge 0 lies over 1 eV above another trap that its search found, and such sites raise the mean. At 5 of those 29 sites it rests on a form that is shallow in r²SCAN, with a filled level over the conduction edge or within 0.3 eV of it, and half or more of such forms ionised in a larger cell.", "r²SCAN": 3.73, "HSE06": 3.54, "DD-PBE0": 3.59, "HISS": 4.01, "HSE06, relaxed": 3.54}], "agreement": {"margin": 0.12, "all methods": {"on_each_member's_sign": {"agree": 2, "disagree": 0}, "on_each_pair's_order": {"agree": 1, "disagree": 0}}, "HSE06 against r²SCAN": {"on_each_member's_sign": {"agree": 2, "disagree": 0}, "on_each_pair's_order": {"agree": 1, "disagree": 0}, "mean_difference": -0.205, "mean_absolute_difference_as_percent_of_the_mean_size": 5.7, "mean_absolute_difference_in_changes_between_members_as_percent_of_their_mean_size": 14.3}, "DD-PBE0 against r²SCAN": {"on_each_member's_sign": {"agree": 2, "disagree": 0}, "on_each_pair's_order": {"agree": 1, "disagree": 0}, "mean_difference": -0.16, "mean_absolute_difference_as_percent_of_the_mean_size": 4.4, "mean_absolute_difference_in_changes_between_members_as_percent_of_their_mean_size": 19.0}, "HISS against r²SCAN": {"on_each_member's_sign": {"agree": 2, "disagree": 0}, "on_each_pair's_order": {"agree": 1, "disagree": 0}, "mean_difference": 0.255, "mean_absolute_difference_as_percent_of_the_mean_size": 7.0, "mean_absolute_difference_in_changes_between_members_as_percent_of_their_mean_size": 23.8}, "HSE06, relaxed against r²SCAN": {"on_each_member's_sign": {"agree": 2, "disagree": 0}, "on_each_pair's_order": {"agree": 1, "disagree": 0}, "mean_difference": -0.215, "mean_absolute_difference_as_percent_of_the_mean_size": 5.9, "mean_absolute_difference_in_changes_between_members_as_percent_of_their_mean_size": 23.8}}}, {"quantity": "the mean over sites of the trapped electrons' Kohn–Sham level, where it's the highest filled one, at charge 0, from the conduction edge, in eV", "methods_and_checks": ["Plane-wave PAW DFT, in periodic amorphous cells of about 72 metal atoms that a learned potential quenched and r²SCAN relaxed. r²SCAN found the structures, and the hybrids are single points there. DD-PBE0 has 1/ε∞ of exact exchange, and HISS is a double range-separated hybrid. \"HSE06, relaxed\" is no single point, but has each structure converged again in HSE06. At each charge DFT relaxed starting structures about the site, and for a full shell that stayed there a learned potential proposed more. The lowest form at the site was taken, which needn't be the lowest in the cell. Where hops were searched, it then settled, step by step, into any lower minimum that it reaches with its electrons kept, either over less than 0.2 eV or, if that minimum is no hop away, by a way no higher than its lowest hop. Values are for the settled form unless they say otherwise. A vacancy lies at that O site of the perfect film which is left over when all O are matched to those by the least movement, so it can move while trapped electrons stay on some of the same metals. An ionised one often settles at another site, and its main level then includes that move. Annealing, which wasn't done, would let an ionised one find lower sites and the glass close up further about it, and so raise its levels. A formation energy has the Fermi level at the conduction edge, counts O from ½O₂ and H from ½H₂ at rest, and has Kumagai and Oba's correction for a charge's images. A level (q/q′) is the Fermi level at which those charges tie. Levels are counted from the same method's conduction edge in the perfect cell, with its atoms at rest, so a negative one is in the gap and a positive one in the band. A site that has no such form, as one that traps nothing, has no value. Two sites of a cell that give the same values, as where they lead to one form, count once. The methods share their sites, so they can agree on a difference that is only the sites' scatter, and the margin is only about one standard error of a difference. From each method's conduction edge, 29 levels lay on average 0.57 eV higher in r²SCAN than in the RPA with G₀W₀'s edge, and 0.40 higher in HSE06 (19 and 14% of G₀W₀'s gap). DD-PBE0's and HISS's differed from the RPA's by 2 and 5% of it (root mean squares), though their gaps are 17% wider. In a larger sample r²SCAN's offset from the RPA was about 60% greater in Ga₂O₃ than in In-rich films, and HSE06's 35% (from seven and eight levels), so both probably understate a fall in levels with Ga. Shallow forms may ionise in a larger cell, and are commonest in films with little Ga. We found no measured thermodynamic level or formation energy of this defect in an amorphous film, so those and their trends with composition are unchecked. In crystalline ZnO, each method makes the vacancy deep, with no stable +1 charge, as is observed. Its filled level's depth there was 32% (1.0 eV) less than its absorption peak's energy in HSE06, which misses our bar of 0.8 eV, and 9 to 11% less in DD-PBE0 and HISS. With no bar set, 53 neutral vacancies' filled levels in amorphous InGaZnO₄ were compared with the mean optical depths of states in two sorts of transistor, which were put down to vacancies only by comparison with DFT. On average HSE06's were 17 and 31% too shallow, DD-PBE0's 36 and 13% too deep, and HISS's within 15%. HSE06's gap of amorphous InGaZnO₄ is 21% under measured ones, and DD-PBE0's and HISS's are 8 to 9% over."], "members": [{"member": "In:Ga:Zn = 3:1:1, cooled at 10 K/ps", "note": "Over 29 of 32 sites, with a standard error of about 0.07. It leaves out any site whose level is buried in the valence band in one of these methods, and so may be too shallow. At 9 of those 29 sites it rests on a form that is shallow in r²SCAN, with a filled level over the conduction edge or within 0.3 eV of it, and half or more of such forms ionised in a larger cell.", "r²SCAN": -0.5, "HSE06": -1.03, "DD-PBE0": -1.74, "HISS": -1.5, "HSE06, relaxed": -1.15}, {"member": "In:Ga:Zn = 3:2:1, cooled at 10 K/ps", "note": "Over 29 of 32 sites, with a standard error of about 0.07. It leaves out any site whose level is buried in the valence band in one of these methods, and so may be too shallow. At 5 of those 29 sites it rests on a form that is shallow in r²SCAN, with a filled level over the conduction edge or within 0.3 eV of it, and half or more of such forms ionised in a larger cell.", "r²SCAN": -0.55, "HSE06": -1.08, "DD-PBE0": -1.84, "HISS": -1.56, "HSE06, relaxed": -1.22}], "agreement": {"margin": 0.11, "all methods": {"on_each_member's_sign": {"agree": 2, "disagree": 0}, "on_each_pair's_order": {"agree": 0, "disagree": 0, "too_close_to_tell": 1}}, "HSE06 against r²SCAN": {"on_each_member's_sign": {"agree": 2, "disagree": 0}, "on_each_pair's_order": {"agree": 0, "disagree": 0, "too_close_to_tell": 1}, "mean_difference": -0.53, "mean_absolute_difference_as_percent_of_the_mean_size": 101.0, "mean_absolute_difference_in_changes_between_members_as_percent_of_their_mean_size": null}, "DD-PBE0 against r²SCAN": {"on_each_member's_sign": {"agree": 2, "disagree": 0}, "on_each_pair's_order": {"agree": 0, "disagree": 0, "too_close_to_tell": 1}, "mean_difference": -1.27, "mean_absolute_difference_as_percent_of_the_mean_size": 241.0, "mean_absolute_difference_in_changes_between_members_as_percent_of_their_mean_size": null}, "HISS against r²SCAN": {"on_each_member's_sign": {"agree": 2, "disagree": 0}, "on_each_pair's_order": {"agree": 0, "disagree": 0, "too_close_to_tell": 1}, "mean_difference": -1.0, "mean_absolute_difference_as_percent_of_the_mean_size": 191.4, "mean_absolute_difference_in_changes_between_members_as_percent_of_their_mean_size": null}, "HSE06, relaxed against r²SCAN": {"on_each_member's_sign": {"agree": 2, "disagree": 0}, "on_each_pair's_order": {"agree": 0, "disagree": 0, "too_close_to_tell": 1}, "mean_difference": -0.66, "mean_absolute_difference_as_percent_of_the_mean_size": 125.7, "mean_absolute_difference_in_changes_between_members_as_percent_of_their_mean_size": null}}}, {"quantity": "the mean over sites of the barrier of the lowest hop found at charge +2 (the vacancy moves), in eV", "methods_and_checks": ["Plane-wave PAW DFT, in periodic amorphous cells of about 72 metal atoms that a learned potential quenched and r²SCAN relaxed. r²SCAN found the structures, and the hybrids are single points there. DD-PBE0 has 1/ε∞ of exact exchange, and HISS is a double range-separated hybrid. \"HSE06, relaxed\" is no single point, but has each structure converged again in HSE06. At each charge DFT relaxed starting structures about the site, and for a full shell that stayed there a learned potential proposed more. The lowest form at the site was taken, which needn't be the lowest in the cell. Where hops were searched, it then settled, step by step, into any lower minimum that it reaches with its electrons kept, either over less than 0.2 eV or, if that minimum is no hop away, by a way no higher than its lowest hop. Values are for the settled form unless they say otherwise. A vacancy lies at that O site of the perfect film which is left over when all O are matched to those by the least movement, so it can move while trapped electrons stay on some of the same metals. An ionised one often settles at another site, and its main level then includes that move. Annealing, which wasn't done, would let an ionised one find lower sites and the glass close up further about it, and so raise its levels. A hop moves an O or H by over 1.5 Å to another site, or changes what an H is bonded to. It keeps any trapped electrons at every minimum and saddle on its way, and in r²SCAN has a barrier back of at least 0.15 eV. Its barrier is r²SCAN's highest saddle over the start, with no zero-point energy or correction for images. Where it has several, those within 0.1 eV of that one were tested too, and some lower ones, as where its prefactor is large. Its rate adds the waiting time over any of them that lengthens the wait by a quarter or more in some method. An untested one may still be the slowest. A rate is along that one way, and counts no time in any minimum but the start. A hop's end may fall further. A single hop may be undone, so these aren't the activation energies of diffusion. A hop is a site's lowest of its sort in r²SCAN, even where the defect would sooner ionise. A site has no value where none of that sort was converged, and may have none where its search suggests a lower one, so those that have one needn't be typical. Nor has it one in a method in which the hop is shallow, with a filled level at its start or a counted saddle over the conduction edge or within 0.3 eV of it. Two sites of a cell that give the same values, as where they lead to one form, count once. The methods share their sites, so they can agree on a difference that is only the sites' scatter, and the margin is only about one standard error of a difference. Against the RPA at the same structures, 36 barriers of defects with H were on average 12% lower in r²SCAN, and 7 to 8% in HSE06 and DD-PBE0, while HISS's scattered by 12%. For 24 of bare vacancies, the root mean square difference was 5% in HSE06 and DD-PBE0, 10% in r²SCAN and 14% in HISS. Converged again in cells eight times as large, in r²SCAN at the lower cutoff, 61 barriers moved by 0.10 eV (root mean square; 12% of their mean), and most where the defect rearranges the film widely. Nine more had saddles whose filled level lay over r²SCAN's conduction edge or within 0.3 eV of it, and at least four of those ionised. Even with their electrons kept at the defect, the nine fell by 25% on average (17% in HSE06 at those structures), and two by over 75%. We found no measured barrier or rate that is known to be this defect's, so these values are unchecked. Models of films' anneals and transistors' drift that were built on like calculations have missed their tests against measurements."], "members": [{"member": "In:Ga:Zn = 3:1:1, cooled at 10 K/ps", "note": "Over 30 of 32 sites, with a standard error of about 0.05.", "r²SCAN": 0.53, "HSE06": 0.56, "DD-PBE0": 0.56, "HISS": 0.61, "HSE06, relaxed": 0.56}, {"member": "In:Ga:Zn = 3:2:1, cooled at 10 K/ps", "note": "Over 27 of 32 sites, with a standard error of about 0.06.", "r²SCAN": 0.56, "HSE06": 0.59, "DD-PBE0": 0.6, "HISS": 0.64, "HSE06, relaxed": 0.59}], "agreement": {"margin": 0.09, "all methods": {"on_each_member's_sign": {"agree": 2, "disagree": 0}, "on_each_pair's_order": {"agree": 0, "disagree": 0, "too_close_to_tell": 1}}, "HSE06 against r²SCAN": {"on_each_member's_sign": {"agree": 2, "disagree": 0}, "on_each_pair's_order": {"agree": 0, "disagree": 0, "too_close_to_tell": 1}, "mean_difference": 0.03, "mean_absolute_difference_as_percent_of_the_mean_size": 5.5, "mean_absolute_difference_in_changes_between_members_as_percent_of_their_mean_size": null}, "DD-PBE0 against r²SCAN": {"on_each_member's_sign": {"agree": 2, "disagree": 0}, "on_each_pair's_order": {"agree": 0, "disagree": 0, "too_close_to_tell": 1}, "mean_difference": 0.035, "mean_absolute_difference_as_percent_of_the_mean_size": 6.4, "mean_absolute_difference_in_changes_between_members_as_percent_of_their_mean_size": null}, "HISS against r²SCAN": {"on_each_member's_sign": {"agree": 2, "disagree": 0}, "on_each_pair's_order": {"agree": 0, "disagree": 0, "too_close_to_tell": 1}, "mean_difference": 0.08, "mean_absolute_difference_as_percent_of_the_mean_size": 14.7, "mean_absolute_difference_in_changes_between_members_as_percent_of_their_mean_size": null}, "HSE06, relaxed against r²SCAN": {"on_each_member's_sign": {"agree": 2, "disagree": 0}, "on_each_pair's_order": {"agree": 0, "disagree": 0, "too_close_to_tell": 1}, "mean_difference": 0.03, "mean_absolute_difference_as_percent_of_the_mean_size": 5.5, "mean_absolute_difference_in_changes_between_members_as_percent_of_their_mean_size": null}}}, {"quantity": "the mean over sites of log10 of the rate per second of the lowest hop found at charge +2 (the vacancy moves), at 400 °C", "methods_and_checks": ["Plane-wave PAW DFT, in periodic amorphous cells of about 72 metal atoms that a learned potential quenched and r²SCAN relaxed. r²SCAN found the structures, and the hybrids are single points there. DD-PBE0 has 1/ε∞ of exact exchange, and HISS is a double range-separated hybrid. \"HSE06, relaxed\" is no single point, but has each structure converged again in HSE06. At each charge DFT relaxed starting structures about the site, and for a full shell that stayed there a learned potential proposed more. The lowest form at the site was taken, which needn't be the lowest in the cell. Where hops were searched, it then settled, step by step, into any lower minimum that it reaches with its electrons kept, either over less than 0.2 eV or, if that minimum is no hop away, by a way no higher than its lowest hop. Values are for the settled form unless they say otherwise. A vacancy lies at that O site of the perfect film which is left over when all O are matched to those by the least movement, so it can move while trapped electrons stay on some of the same metals. An ionised one often settles at another site, and its main level then includes that move. Annealing, which wasn't done, would let an ionised one find lower sites and the glass close up further about it, and so raise its levels. A hop moves an O or H by over 1.5 Å to another site, or changes what an H is bonded to. It keeps any trapped electrons at every minimum and saddle on its way, and in r²SCAN has a barrier back of at least 0.15 eV. Its barrier is r²SCAN's highest saddle over the start, with no zero-point energy or correction for images. Where it has several, those within 0.1 eV of that one were tested too, and some lower ones, as where its prefactor is large. Its rate adds the waiting time over any of them that lengthens the wait by a quarter or more in some method. An untested one may still be the slowest. A rate is along that one way, and counts no time in any minimum but the start. A hop's end may fall further. A single hop may be undone, so these aren't the activation energies of diffusion. A hop is a site's lowest of its sort in r²SCAN, even where the defect would sooner ionise. A site has no value where none of that sort was converged, and may have none where its search suggests a lower one, so those that have one needn't be typical. Nor has it one in a method in which the hop is shallow, with a filled level at its start or a counted saddle over the conduction edge or within 0.3 eV of it. Rates are from harmonic transition-state theory with quantum modes and no thermal expansion, times Skodje and Truhlar's tunnelling factor for a parabolic barrier. A prefactor is one saddle's rate divided by exp(−barrier/kT), so it includes the zero-point energy, which the barrier leaves out. Every method's rate has r²SCAN's prefactor, in which any other mode within 15 cm⁻¹ of zero counts as 15. Two sites of a cell that give the same values, as where they lead to one form, count once. The methods share their sites, so they can agree on a difference that is only the sites' scatter, and the margin is only about one standard error of a difference. Against the RPA at the same structures, 36 barriers of defects with H were on average 12% lower in r²SCAN, and 7 to 8% in HSE06 and DD-PBE0, while HISS's scattered by 12%. For 24 of bare vacancies, the root mean square difference was 5% in HSE06 and DD-PBE0, 10% in r²SCAN and 14% in HISS. Converged again in cells eight times as large, in r²SCAN at the lower cutoff, 61 barriers moved by 0.10 eV (root mean square; 12% of their mean), and most where the defect rearranges the film widely. Nine more had saddles whose filled level lay over r²SCAN's conduction edge or within 0.3 eV of it, and at least four of those ionised. Even with their electrons kept at the defect, the nine fell by 25% on average (17% in HSE06 at those structures), and two by over 75%. We found no measured barrier or rate that is known to be this defect's, so these values are unchecked. Models of films' anneals and transistors' drift that were built on like calculations have missed their tests against measurements."], "members": [{"member": "In:Ga:Zn = 3:1:1, cooled at 10 K/ps", "note": "Over 30 of 32 sites, with a standard error of about 0.34. At 2 of the 32 sites the hop is too fast for the theory in some method, and the mean takes its formula's rate all the same, up to kT/h.", "r²SCAN": 9.1, "HSE06": 8.9, "DD-PBE0": 8.8, "HISS": 8.5, "HSE06, relaxed": 8.9}, {"member": "In:Ga:Zn = 3:2:1, cooled at 10 K/ps", "note": "Over 27 of 32 sites, with a standard error of about 0.42.", "r²SCAN": 8.7, "HSE06": 8.5, "DD-PBE0": 8.4, "HISS": 8.0, "HSE06, relaxed": 8.5}], "agreement": {"margin": 0.59, "all methods": {"on_each_member's_sign": {"agree": 2, "disagree": 0}, "on_each_pair's_order": {"agree": 0, "disagree": 0, "too_close_to_tell": 1}}, "HSE06 against r²SCAN": {"on_each_member's_sign": {"agree": 2, "disagree": 0}, "on_each_pair's_order": {"agree": 0, "disagree": 0, "too_close_to_tell": 1}, "mean_difference": -0.2, "mean_absolute_difference_as_percent_of_the_mean_size": 2.2, "mean_absolute_difference_in_changes_between_members_as_percent_of_their_mean_size": null}, "DD-PBE0 against r²SCAN": {"on_each_member's_sign": {"agree": 2, "disagree": 0}, "on_each_pair's_order": {"agree": 0, "disagree": 0, "too_close_to_tell": 1}, "mean_difference": -0.3, "mean_absolute_difference_as_percent_of_the_mean_size": 3.4, "mean_absolute_difference_in_changes_between_members_as_percent_of_their_mean_size": null}, "HISS against r²SCAN": {"on_each_member's_sign": {"agree": 2, "disagree": 0}, "on_each_pair's_order": {"agree": 0, "disagree": 0, "too_close_to_tell": 1}, "mean_difference": -0.65, "mean_absolute_difference_as_percent_of_the_mean_size": 7.3, "mean_absolute_difference_in_changes_between_members_as_percent_of_their_mean_size": null}, "HSE06, relaxed against r²SCAN": {"on_each_member's_sign": {"agree": 2, "disagree": 0}, "on_each_pair's_order": {"agree": 0, "disagree": 0, "too_close_to_tell": 1}, "mean_difference": -0.2, "mean_absolute_difference_as_percent_of_the_mean_size": 2.2, "mean_absolute_difference_in_changes_between_members_as_percent_of_their_mean_size": null}}}, {"quantity": "the mean over sites of the barrier of the lowest hop found at charge 0 (the vacancy moves), in eV", "methods_and_checks": ["Plane-wave PAW DFT, in periodic amorphous cells of about 72 metal atoms that a learned potential quenched and r²SCAN relaxed. r²SCAN found the structures, and the hybrids are single points there. DD-PBE0 has 1/ε∞ of exact exchange, and HISS is a double range-separated hybrid. \"HSE06, relaxed\" is no single point, but has each structure converged again in HSE06. At each charge DFT relaxed starting structures about the site, and for a full shell that stayed there a learned potential proposed more. The lowest form at the site was taken, which needn't be the lowest in the cell. Where hops were searched, it then settled, step by step, into any lower minimum that it reaches with its electrons kept, either over less than 0.2 eV or, if that minimum is no hop away, by a way no higher than its lowest hop. Values are for the settled form unless they say otherwise. A vacancy lies at that O site of the perfect film which is left over when all O are matched to those by the least movement, so it can move while trapped electrons stay on some of the same metals. An ionised one often settles at another site, and its main level then includes that move. Annealing, which wasn't done, would let an ionised one find lower sites and the glass close up further about it, and so raise its levels. A hop moves an O or H by over 1.5 Å to another site, or changes what an H is bonded to. It keeps any trapped electrons at every minimum and saddle on its way, and in r²SCAN has a barrier back of at least 0.15 eV. Its barrier is r²SCAN's highest saddle over the start, with no zero-point energy or correction for images. Where it has several, those within 0.1 eV of that one were tested too, and some lower ones, as where its prefactor is large. Its rate adds the waiting time over any of them that lengthens the wait by a quarter or more in some method. An untested one may still be the slowest. A rate is along that one way, and counts no time in any minimum but the start. A hop's end may fall further. A single hop may be undone, so these aren't the activation energies of diffusion. A hop is a site's lowest of its sort in r²SCAN, even where the defect would sooner ionise. A site has no value where none of that sort was converged, and may have none where its search suggests a lower one, so those that have one needn't be typical. Nor has it one in a method in which the hop is shallow, with a filled level at its start or a counted saddle over the conduction edge or within 0.3 eV of it. Two sites of a cell that give the same values, as where they lead to one form, count once. The methods share their sites, so they can agree on a difference that is only the sites' scatter, and the margin is only about one standard error of a difference. Against the RPA at the same structures, 36 barriers of defects with H were on average 12% lower in r²SCAN, and 7 to 8% in HSE06 and DD-PBE0, while HISS's scattered by 12%. For 24 of bare vacancies, the root mean square difference was 5% in HSE06 and DD-PBE0, 10% in r²SCAN and 14% in HISS. Converged again in cells eight times as large, in r²SCAN at the lower cutoff, 61 barriers moved by 0.10 eV (root mean square; 12% of their mean), and most where the defect rearranges the film widely. Nine more had saddles whose filled level lay over r²SCAN's conduction edge or within 0.3 eV of it, and at least four of those ionised. Even with their electrons kept at the defect, the nine fell by 25% on average (17% in HSE06 at those structures), and two by over 75%. We found no measured barrier or rate that is known to be this defect's, so these values are unchecked. Models of films' anneals and transistors' drift that were built on like calculations have missed their tests against measurements."], "members": [{"member": "In:Ga:Zn = 3:1:1, cooled at 10 K/ps", "note": "Over 14 of 32 sites, with a standard error of about 0.18. In r²SCAN the defect would probably ionise first at 13 of them, and the hop is shallow at 14 of them, where a larger cell would probably lower its barrier.", "DD-PBE0": 1.71}, {"member": "In:Ga:Zn = 3:2:1, cooled at 10 K/ps", "note": "Over 15 of 32 sites, with a standard error of about 0.14. In r²SCAN the defect would probably ionise first at 14 of them, and the hop is shallow at 10 of them, where a larger cell would probably lower its barrier.", "DD-PBE0": 1.51}]}, {"quantity": "the mean over sites of log10 of the rate per second of the lowest hop found at charge 0 (the vacancy moves), at 400 °C", "methods_and_checks": ["Plane-wave PAW DFT, in periodic amorphous cells of about 72 metal atoms that a learned potential quenched and r²SCAN relaxed. r²SCAN found the structures, and the hybrids are single points there. DD-PBE0 has 1/ε∞ of exact exchange, and HISS is a double range-separated hybrid. \"HSE06, relaxed\" is no single point, but has each structure converged again in HSE06. At each charge DFT relaxed starting structures about the site, and for a full shell that stayed there a learned potential proposed more. The lowest form at the site was taken, which needn't be the lowest in the cell. Where hops were searched, it then settled, step by step, into any lower minimum that it reaches with its electrons kept, either over less than 0.2 eV or, if that minimum is no hop away, by a way no higher than its lowest hop. Values are for the settled form unless they say otherwise. A vacancy lies at that O site of the perfect film which is left over when all O are matched to those by the least movement, so it can move while trapped electrons stay on some of the same metals. An ionised one often settles at another site, and its main level then includes that move. Annealing, which wasn't done, would let an ionised one find lower sites and the glass close up further about it, and so raise its levels. A hop moves an O or H by over 1.5 Å to another site, or changes what an H is bonded to. It keeps any trapped electrons at every minimum and saddle on its way, and in r²SCAN has a barrier back of at least 0.15 eV. Its barrier is r²SCAN's highest saddle over the start, with no zero-point energy or correction for images. Where it has several, those within 0.1 eV of that one were tested too, and some lower ones, as where its prefactor is large. Its rate adds the waiting time over any of them that lengthens the wait by a quarter or more in some method. An untested one may still be the slowest. A rate is along that one way, and counts no time in any minimum but the start. A hop's end may fall further. A single hop may be undone, so these aren't the activation energies of diffusion. A hop is a site's lowest of its sort in r²SCAN, even where the defect would sooner ionise. A site has no value where none of that sort was converged, and may have none where its search suggests a lower one, so those that have one needn't be typical. Nor has it one in a method in which the hop is shallow, with a filled level at its start or a counted saddle over the conduction edge or within 0.3 eV of it. Rates are from harmonic transition-state theory with quantum modes and no thermal expansion, times Skodje and Truhlar's tunnelling factor for a parabolic barrier. A prefactor is one saddle's rate divided by exp(−barrier/kT), so it includes the zero-point energy, which the barrier leaves out. Every method's rate has r²SCAN's prefactor, in which any other mode within 15 cm⁻¹ of zero counts as 15. Two sites of a cell that give the same values, as where they lead to one form, count once. The methods share their sites, so they can agree on a difference that is only the sites' scatter, and the margin is only about one standard error of a difference. Against the RPA at the same structures, 36 barriers of defects with H were on average 12% lower in r²SCAN, and 7 to 8% in HSE06 and DD-PBE0, while HISS's scattered by 12%. For 24 of bare vacancies, the root mean square difference was 5% in HSE06 and DD-PBE0, 10% in r²SCAN and 14% in HISS. Converged again in cells eight times as large, in r²SCAN at the lower cutoff, 61 barriers moved by 0.10 eV (root mean square; 12% of their mean), and most where the defect rearranges the film widely. Nine more had saddles whose filled level lay over r²SCAN's conduction edge or within 0.3 eV of it, and at least four of those ionised. Even with their electrons kept at the defect, the nine fell by 25% on average (17% in HSE06 at those structures), and two by over 75%. We found no measured barrier or rate that is known to be this defect's, so these values are unchecked. Models of films' anneals and transistors' drift that were built on like calculations have missed their tests against measurements."], "members": [{"member": "In:Ga:Zn = 3:1:1, cooled at 10 K/ps", "note": "Over 14 of 32 sites, with a standard error of about 1.28. In r²SCAN the defect would probably ionise first at 13 of them, and the hop is shallow at 14 of them, where a larger cell would probably lower its barrier.", "DD-PBE0": 0.9}, {"member": "In:Ga:Zn = 3:2:1, cooled at 10 K/ps", "note": "Over 15 of 32 sites, with a standard error of about 1.01. In r²SCAN the defect would probably ionise first at 14 of them, and the hop is shallow at 10 of them, where a larger cell would probably lower its barrier.", "DD-PBE0": 2.4}]}]}